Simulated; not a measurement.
{"formula": "NaSrPO4", "space_group": "Pnma", "property": "Bader charges", "method": {"name": "r²SCAN, with Bader's analysis of the density", "program": "our DFT code", "known_error": "In our tests on over 100 crystals, our DFT code's and VASP's mean charges of an element differed by 0.01 e in the median, and by about 0.3 e at most, in perchlorates, where our DFT code's match a calculation with all the electrons."}, "notes": ["A Bader charge is not an oxidation state: in a salt it's usually smaller, and in an alloy it also counts how the atoms share the space.", "Our own script averages the atoms' charges, and gives any maximum of the density on a bond between two like atoms of a non-metal or metalloid to those atoms.", "The remaining notes are on the crystal's structure and ground state.", "The gap in r²SCAN is typically 20 to 30% too narrow, by our tests."], "structure": {"cell": {"a": 7.041, "b": 5.425, "c": 9.723}, "sites": [["Na", "4c", 0.1675, 0.25, 0.0565], ["Sr", "4c", 0.4967, 0.25, 0.8009], ["P", "4c", 0.2263, 0.25, 0.4204], ["O", "4c", 0.0076, 0.25, 0.4258], ["O", "4c", 0.3094, 0.25, 0.5684], ["O", "8d", 0.2032, 0.5166, 0.8464]], "relaxed_in": "r²SCAN", "starting_structure": "a calculated one from the Materials Project"}, "values": {"mean_charges_e": {"Na": 0.91, "Sr": 1.67, "P": 3.86, "O": -1.61}, "mean_basin_volumes_Å3": {"Na": 9.3, "Sr": 15.9, "P": 2.8, "O": 16.2}}, "ground_state": {"method": "r²SCAN", "program": "our DFT code", "energy_above_hull_meV_per_atom": 6, "magnetic_order": "none"}, "notes_on_the_results": {"notes": ["The remaining notes are on the crystal's structure and ground state.", "The crystal lies 6 meV per atom above another structure of this formula, one built by analogy with a form of NaSrVO₄, in space group P2_1/c."]}, "run_times": {"this_property": ["Our DFT code, r²SCAN single point with Bader charges (28 atoms, 108 k-points): 19 s on 16 vCPUs (Intel Xeon)."]}}